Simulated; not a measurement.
{"formula": "MnGa2Se4", "space_group": "I-4", "property": "surface energy and band edges", "of": {"face": "(1 0 0)", "termination": "half a plane of Se, with MnGa2 at 1.46 Å beneath it as cut"}, "method": {"name": "r²SCAN on a slab, with HSE06 for the band edges that are marked so", "program": "dft", "known_error": "Magnets with a gap are untested, and on ten faces of other crystals ionisation energies were on average 0.8 eV too low in r²SCAN and 0.4 eV off in HSE06, and up to 1.7 and 1.1 too low."}, "notes": ["The slab was started in the crystal's magnetic order, and no other was tried at the face.", "The band edges are the crystal's own, and leave out the face's states in the gap.", "The moments are sizes, for each element's outermost atoms, however deep those lie. Each is within a sphere whose radius is about 0.4 of its atom's shortest bond, so a change in that bond at the face changes the value by that alone.", "The cut leaves half of one plane on each side, and a face that ends in a whole plane can have very different values.", "The cut breaks 3.2 Ga–Se (2.42 Å) and 3.2 Mn–Se (2.54 Å) bonds per nm², for the two new faces together.", "The slab's atoms weren't shaken in DFT, so any distortion that orders the orbitals at the face may have been missed. In our tests with a U on six faces whose ions have a choice of orbitals, shaking lowered two surface energies, by 12 and 23%.", "The slab is bare and stoichiometric. A learned potential (PET-OMat) chose its cut and starting positions, from which r²SCAN relaxed it, with its middle held. A reconstruction may have been missed.", "The remaining notes are on the crystal's structure and ground state.", "r²SCAN can choose the wrong magnetic order, or give one to a crystal that really has none."], "caution": "The crystal's structure or ground state is in some doubt; see the notes after the results.", "values": {"surface_energy_J_per_m2": 0.54, "ionisation_energy_eV": 6.56, "electron_affinity_eV": 4.49, "ionisation_energy_hse06_eV": 7.03, "electron_affinity_hse06_eV": 4.33, "gap_at_face_eV": 1.45, "filled_surface_states_above_valence_top_eV": 0.62, "tensile_surface_stress_averaged_over_directions_N_per_m": 0.0, "outer_atoms_move_out_from_slab_middle_A": {"Se": 0.1}, "moment_within_spheres_of_topmost_atoms_μB": {"Mn": 4.22}, "their_moment_within_spheres_in_the_crystal_μB": {"Mn": 4.3}}, "structure": {"cell": {"a": 5.699, "c": 10.851}, "sites": [["Mn", "2a", 0, 0, 0], ["Ga", "2b", 0, 0, 0.5], ["Ga", "2c", 0, 0.5, 0.25], ["Se", "8g", 0.2345, 0.2468, 0.6335]], "relaxed_in": "r²SCAN", "starting_structure": "a measured one from the Crystallography Open Database", "slab": {"atoms": 84, "thickness_A": 17.1, "surface_cell": {"a": 11.4, "b": 12.26, "gamma": 62.3}}}, "ground_state": {"method": "r²SCAN", "program": "dft", "energy_above_hull_meV_per_atom": 0, "magnetic_order": "antiferromagnetic"}, "notes_on_the_results": {"notes": ["The remaining notes are on the crystal's structure and ground state.", "Without a U, the gap in r²SCAN of a compound with moments on an open d shell can be several times too narrow."]}, "run_times": {"this_property": ["The learned potential PET-OMat, first guess at the structure, which DFT may not use (14 atoms): 7 s on 4 vCPUs (Intel Xeon).", "The learned potential PET-OMat, screening and relaxations of candidate slabs, 5 runs (at most 96 atoms): from 73 s (1 face) to 3.9 min (13 faces) on 16 vCPUs, summing to 9.2 min.", "r²SCAN single point, 24 runs (spin-polarised): from 17 s (14 atoms, 32 k-points) to 12 min (70 atoms, 40 k-points, cell with vacuum) on 16 vCPUs (AMD EPYC), summing to 78 min.", "r²SCAN relaxation in a fixed cell, 4 runs (4 k-points, spin-polarised, cell with vacuum): from 69 s (56 atoms, 5 steps) to 12 min (84 atoms, 9 steps) on 16 vCPUs, summing to 18 min.", "r²SCAN single point with band energies, 2 runs (84 atoms, bands at 14 k-points, spin-polarised, cell with vacuum): 6.8 min (4 k-points) and 11 min (9 k-points) on 16 vCPUs (AMD EPYC).", "r²SCAN single point with band energies (14 atoms, 24 k-points, bands at 1 k-point, spin-polarised): 31 s on 4 vCPUs (AMD EPYC).", "HSE06 single point with band energies (14 atoms, 24 k-points, bands at 6 k-points, spin-polarised): 2.3 min on 16 vCPUs (AMD EPYC).", "HSE06 single point, 2 runs (56 atoms, spin-polarised, cell with vacuum): 83 min (2 k-points) and 4.6 h (4 k-points) on 32 vCPUs (Intel Xeon).", "Together these used 225 vCPU-hours.", "These runs were for 7 cuts of its faces together."]}}